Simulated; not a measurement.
{"formula": "C18H24N4O8S2", "space_group": "P-1", "property": "band gap", "method": {"name": "HSE06, without phonons or spin–orbit coupling, but for the values that name the coupling", "program": "dft", "known_error": "In our tests on crystals of molecules or rare-gas atoms, HSE06's gap was 2 to 4.6 eV narrower than our G₀W₀'s and 3.8 narrower than one measured band gap, though 0.3 above one edge of absorption."}, "notes": ["Coordinates of k are in the reciprocal axes of the conventional cell."], "values": {"band_gap_eV": 4.06, "gap_type": "indirect", "valence_top_at": "zone-boundary point k = (0, 0, 0.5)", "conduction_bottom_at": "zone-boundary point k = (0.5, 0, 0.5)", "least_direct_gap_eV": 4.09, "least_direct_gap_at": "zone-boundary point k = (0.5, 0, 0.5)", "band_gap_with_spin_orbit_eV": 4.06}, "structure": {"cell": {"a": 7.294, "b": 7.917, "c": 9.672, "alpha": 75.25, "beta": 75.66, "gamma": 82.45}, "sites": [["C", "2i", 0.0517, 0.4413, 0.4559], ["C", "2i", 0.0453, 0.7394, 0.1135], ["C", "2i", 0.0372, 0.7049, 0.5498], ["C", "2i", 0.1046, 0.3817, 0.8547], ["C", "2i", 0.1961, 0.9656, 0.1131], ["C", "2i", 0.2402, 0.4792, 0.3767], ["C", "2i", 0.22, 0.7342, 0.474], ["C", "2i", 0.3133, 0.8719, 0.022], ["C", "2i", 0.3225, 0.621, 0.3865], ["H", "2i", 0.0404, 0.2061, 0.3841], ["H", "2i", 0.0918, 0.0848, 0.7597], ["H", "2i", 0.042, 0.5156, 0.8462], ["H", "2i", 0.1846, 0.3496, 0.9408], ["H", "2i", 0.2032, 0.3727, 0.7517], ["H", "2i", 0.2152, 0.0833, 0.1434], ["H", "2i", 0.2752, 0.6397, 0.9664], ["H", "2i", 0.3246, 0.1201, 0.5482], ["H", "2i", 0.2863, 0.846, 0.4799], ["H", "2i", 0.4015, 0.9792, 0.6668], ["H", "2i", 0.4552, 0.8887, -0.0432], ["H", "2i", 0.4658, 0.6462, 0.3253], ["O", "2i", 0.2669, 0.344, 0.1515], ["O", "2i", 0.3043, 0.0757, 0.6543], ["O", "2i", 0.394, 0.1681, 0.355], ["O", "2i", 0.443, 0.5786, 0.8043], ["N", "2i", 0.0313, 0.881, 0.1676], ["N", "2i", 0.2169, 0.7332, 0.024], ["S", "2i", 0.3754, 0.345, 0.2594]], "relaxed_in": "r²SCAN+rVV10", "starting_structure": "a measured one from the Crystallography Open Database"}, "ground_state": {"method": "r²SCAN+rVV10", "program": "dft", "energy_above_hull_meV_per_atom": 163, "band_gap_eV": 3.36, "magnetic_order": "none"}, "notes_on_the_results": {"notes": ["Spin–orbit coupling doesn't change the gap in r²SCAN on this structure, and so is taken not to change HSE06's."]}, "run_times": {"this_property": ["HSE06 single point with band energies (56 atoms, 12 k-points, bands at 8 k-points): 30 s on 16 vCPUs (AMD EPYC).", "r²SCAN single point, 2 runs (56 atoms): 9 s (24 k-points) and 12 s (75 k-points) on 16 vCPUs (AMD EPYC).", "r²SCAN single point with band energies, 2 runs (56 atoms, 24 k-points): 18 s (bands at 46 k-points) and 24 s (bands at 86 k-points) on 16 vCPUs (AMD EPYC).", "r²SCAN+SOC single point with band energies (56 atoms, 24 k-points, with a search for the band edges over many further k-points): 27 s on 16 vCPUs (AMD EPYC).", "Together these used 32 vCPU-minutes.", "Of these, the runs added for a study of the band edges with spin–orbit coupling (methods run: r²SCAN, r²SCAN+SOC) used 24 vCPU-minutes.", "A calculation may also rest on runs that weren't added for it."]}}